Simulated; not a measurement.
{"material": "amorphous Sn₅₈In₄₂ oxide", "nominal_atomic_percent": {"In": 15.05, "O": 64.16, "Sn": 20.79}, "how_its_cells_were_made": "The learned potential PET-MAD-S 1.6 cooled 6 melts of about 101 atoms (starting temperature 3300 to 4000 K) at 73 to 250 K/ps, with its pressure corrected to DFT's, to 45% of their starting temperature, and then to 300 K in a few ps. VASP, in r²SCAN+rVV10 without spin, then relaxed each glass's atoms and volume at 0 K. Springs kept the hot anions from pairing. So fast a quench leaves more disorder than a real glass has, and the composition may really crystallise or unmix.", "cell": "Number 3 of 6. One cell's values scatter about the glass's.", "atoms_in_the_cell": {"In": 16, "O": 66, "Sn": 21}, "structure": {"method": "A learned potential's quench, last relaxed in r²SCAN+rVV10 by our DFT code.", "cubic_cell_side_angstrom": 11.047, "positions_angstrom": {"In": [[6.04, 2.41, 8.67], [10.02, 2.7, 7.43], [10.79, 9.08, 10.32], [1.4, 10.65, 2.29], [10.03, 4.33, 1.99], [3.7, 0.24, 10.56], [1.7, 5.31, 4.03], [5.27, 10.63, 7.65], [2.57, 2.79, 1.78], [0.69, 5.55, 7.02], [0.05, 8.72, 5.09], [6.66, 8.22, 5.9], [8.25, 10.66, 9.38], [0.1, 1.64, 10.64], [2.56, 8.28, 8.38], [9.29, 5.84, 4.91]], "O": [[0.59, 4.14, 5.29], [8.96, 0.83, 7.75], [6.93, 1.59, 1.97], [2.0, 9.08, 6.48], [10.9, 6.84, 5.68], [5.19, 6.9, 2.49], [10.46, 10.05, 6.49], [1.42, 9.88, 4.16], [8.68, 10.6, 2.07], [7.64, 8.14, 1.2], [3.09, 4.94, 9.37], [10.91, 0.88, 3.09], [1.63, 6.05, 0.81], [10.48, 4.73, 10.98], [0.18, 1.55, 6.15], [1.3, 1.32, 8.73], [5.05, 10.27, 0.74], [5.44, 1.57, 6.77], [3.19, 3.43, 7.03], [10.66, 5.91, 3.14], [9.48, 2.47, 0.98], [7.53, 3.09, 7.28], [5.32, 1.51, 4.23], [3.35, 4.57, 2.85], [4.43, 1.9, 1.37], [9.64, 4.69, 6.86], [5.34, 6.57, 5.44], [6.36, 0.43, 9.34], [2.16, 7.15, 3.05], [6.4, 3.99, 2.96], [1.68, 3.21, 10.79], [10.26, 8.53, 3.15], [2.52, 5.97, 5.95], [1.1, 9.07, 0.98], [8.3, 9.28, 4.93], [0.76, 4.02, 8.42], [2.43, 2.1, 4.04], [6.32, 7.22, 10.35], [3.82, 9.95, 8.95], [10.22, 7.33, 0.34], [4.76, 4.85, 0.48], [2.92, 0.45, 6.29], [9.65, 2.56, 9.42], [7.2, 9.81, 7.28], [1.03, 6.8, 8.82], [6.81, 3.16, 10.48], [8.06, 1.18, 4.82], [5.69, 4.85, 8.18], [4.11, 1.98, 9.46], [7.49, 4.63, 5.19], [0.85, 3.55, 2.58], [8.33, 5.45, 9.3], [4.21, 7.0, 8.09], [4.99, 3.9, 5.35], [8.01, 6.88, 6.66], [1.06, 9.69, 8.87], [3.94, 7.47, 0.17], [6.21, 9.48, 2.92], [9.99, 10.99, 10.51], [8.81, 8.63, 9.59], [4.93, 9.46, 5.88], [7.77, 6.97, 3.8], [3.63, 10.58, 3.16], [9.45, 3.08, 3.69], [1.96, 0.82, 0.71], [8.15, 5.19, 0.94]], "Sn": [[6.73, 2.68, 5.29], [4.23, 5.35, 6.71], [0.42, 7.41, 1.93], [6.19, 5.71, 3.85], [0.4, 2.42, 4.29], [8.6, 10.8, 6.17], [5.41, 0.3, 2.55], [5.65, 8.37, 1.08], [1.07, 10.97, 7.27], [8.71, 3.85, 10.53], [5.9, 3.28, 1.21], [7.71, 5.12, 7.41], [3.78, 2.17, 5.51], [3.47, 6.17, 1.68], [3.21, 9.88, 5.01], [4.8, 6.02, 9.8], [8.25, 8.91, 2.95], [8.9, 1.38, 2.64], [2.5, 2.97, 8.85], [8.33, 6.97, 10.73], [1.12, 5.23, 10.12]]}}, "density": {"method": "The volume that VASP's r²SCAN+rVV10 gave after the learned potential's quench.", "known_error": "It was 4% from the measured density (root mean square) in 45 oxide glasses and dense films.", "g_per_cm3": 6.63}, "thermal_conductivity": {"method": "Calculated by the harmonic theory of Allen and Feldman, in r²SCAN+rVV10 without spin, by our plane-wave PAW DFT code. That relaxed the cell's atoms again at its volume, to 0.003 eV/Å, and found its force constants by perturbation theory, at 500 eV and Γ. They were interpolated to 4×4×4 wavevectors, with the long-ranged forces of the Born charges. A mode's diffusivity sums its couplings to the others by the heat flux, and we gave that sum's delta function a Gaussian's standard deviation of 1 meV, which is four spacings of the lower half of the modes. The modes have Bose–Einstein statistics, and the structure is frozen at every temperature. Anharmonicity, the long free paths of sound waves, any electrons' heat and a film's interfaces are left out.", "known_error": "It usually reads low, and it failed its check on films. For about 55 bulk oxide glasses at room temperature, it gave a median 0.8 of the measured value, and 0.65 to 1.1 for eight in ten. About a quarter of those were measured as diffusivities, which we multiplied by our own heat capacities. For 19 oxide and nitride films the median was 0.8 too, but that range was 0.5 to 1.6, and it predicted the changes between one laboratory's films no better than assuming none. In–Zn and In–Ga–Zn oxides read 0.45 to 0.75, and no oxide of Hf or Zr could be checked. Other temperatures are nearly unchecked, and the cold values can be much lower still, as Si₃N₄'s was at 100 K.", "at_300_k_w_per_m_k": 0.764, "along_x_y_and_z_at_300_k_w_per_m_k": [0.766, 0.768, 0.758], "by_temperature_w_per_m_k": {"100 K": 0.431, "150 K": 0.566, "200 K": 0.657, "250 K": 0.72, "300 K": 0.764, "400 K": 0.817, "500 K": 0.846, "600 K": 0.863}}, "dielectric_response": {"method": "Perturbation theory in r²SCAN+rVV10 by our DFT code, on a shifted 2×2×2 mesh, with the ions' part from the harmonic modes at Γ. One soft mode can dominate that part in a cell.", "known_error": "These weren't themselves checked against measurements. In 356 oxide cells both constants were a median 2% above those of a method in VASP, whose static constant erred by about 25% against measured oxides. That one was 1.6 to 1.8 times too high for five of nine films with much La or Zr, and only 0.4 to 0.6 of the four highest measured constants, those of Nb₂O₅, SrTa₂O₆, LaLuO₃ and a bismuth borate.", "electronic_dielectric_constant": 4.33, "static_dielectric_constant": 15.2, "mean_born_charges_e": {"In": 3.32, "O": -2.1, "Sn": 4.06}}, "notes_on_the_results": {"remarks": ["2 of the 6 melts showed Bragg peaks at first, and ended amorphous only when cooled again, faster."]}, "run_times": ["r²SCAN+rVV10 relaxation, perturbation theory with a field and Allen–Feldman sums in our DFT code (103 atoms): 786 s on 16 vCPUs (AMD EPYC)."]}